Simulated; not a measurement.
{"formula": "Pd6Sn2S", "space_group": "P-62m", "property": "Bader charges", "method": {"name": "r²SCAN, with Bader's analysis of the density", "program": "our DFT code", "known_error": "In our tests on over 100 crystals, our DFT code's and VASP's mean charges of an element differed by 0.01 e in the median, and by about 0.3 e at most, in perchlorates, where our DFT code's match a calculation with all the electrons."}, "notes": ["Sites are numbered by element in the order of the structure's list, and are given only where an element's atoms differ by 0.05 e or more.", "A Bader charge is not an oxidation state: in a salt it's usually smaller, and in an alloy it also counts how the atoms share the space.", "Our own script averages the atoms' charges, and gives any maximum of the density on a bond between two like atoms of a non-metal or metalloid to those atoms.", "Electrons between the atoms, as in an electride, count as an atom's unless the density has a maximum there.", "The values leave out spin–orbit coupling."], "values": {"mean_charges_e": {"Pd": -0.17, "Sn": 0.74, "S": -0.45}, "charges_of_unlike_sites_e": {"Pd1": -0.09, "Pd2": -0.26}, "mean_basin_volumes_Å3": {"Pd": 16.6, "Sn": 15.9, "S": 14.7}}, "structure": {"cell": {"a": 7.203, "c": 3.256}, "sites": [["Pd", "3f", 0.2676, 0, 0], ["Pd", "3g", 0.6159, 0, 0.5], ["Sn", "2c", "1/3", "2/3", 0], ["S", "1b", 0, 0, 0.5]], "relaxed_in": "r²SCAN", "starting_structure": "a calculated one from the Alexandria database"}, "ground_state": {"method": "r²SCAN", "program": "our DFT code", "energy_above_hull_meV_per_atom": 96, "magnetic_order": "none"}, "run_times": {"this_property": ["Our DFT code, r²SCAN single point with Bader charges (9 atoms, 735 k-points): 41 s on 4 vCPUs (Intel Xeon)."]}}